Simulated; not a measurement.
{"formula": "Sb8Se9S3", "space_group": "P-1", "property": "core-level shift in X-ray photoemission", "of": {"line": "S 2p", "reference": "2H-TaS₂, in space group 194"}, "method": {"name": "r²SCAN without spin–orbit coupling, with a core electron taken out of one atom in a supercell of 80 atoms, and the valence electrons relaxed (ΔSCF). Our own script subtracts the reference crystal's result", "program": "VASP 6.6.1, with our DFT code and pydefect 0.10.1 for a charged supercell's images", "known_error": "In our tests on 31 lines of mostly covalent crystals with a gap and no oxygen or halogen, it missed the measured shifts by 0.3 eV on average, usually too high, and by about 0.9 in diamond, AlN and ZnS, while in ionic oxides most shifts were about 1 eV too high."}, "notes": ["The hole leaves the supercell charged. The screening part includes a correction of +0.12 eV for its periodic images, with the electrons' permittivity of 9.2 to 16.1 that our DFT code gives in r²SCAN.", "Counted from the valence band's top, as the known error's measurements of such crystals are too, a shift tells as much of that top as of the atom's charge. Counted from the Fermi level, as most spectra are, the line would lie higher by up to that top's real distance from the conduction band. The top is r²SCAN's, whose error differs between kinds of state, so a small shift between two crystals with unlike tops may be the functional's.", "The sites of S are numbered as the structure lists them, and a value without a site is the mean over its atoms.", "A positive shift is a higher binding energy than the reference's. The initial-state part is from the level's depth in the ground state, and the screening part is positive where the hole is screened less well than in the reference. Satellites, vibrations and surfaces are left out.", "The level's depth is from the crystal's own cell, and the screening part from two runs of the supercell with the same settings, with the hole and without. There the hole's atom is a species of its own, and the others may have softer PAW files.", "The reference was calculated at its measured structure.", "The remaining notes are on the crystal's structure and ground state.", "Without spin–orbit coupling, a narrow gap in r²SCAN+rVV10 of a compound of Sb, Te, Hg or Tl can be too wide as well as too narrow."], "structure": {"cell": {"a": 7.898, "b": 11.54, "c": 12.559, "alpha": 90.37, "beta": 108.2, "gamma": 90.02}, "sites": [["Sb", "2i", 0.0493, 0.0288, 0.3581], ["Sb", "2i", 0.1053, 0.171, 0.9699], ["Sb", "2i", 0.1381, 0.6721, 0.5292], ["Sb", "2i", 0.1985, 0.5413, 0.1464], ["Sb", "2i", 0.3139, 0.4683, 0.8601], ["Sb", "2i", 0.3562, 0.3255, 0.4668], ["Sb", "2i", 0.3852, 0.8298, 0.0282], ["Sb", "2i", 0.4452, 0.9642, 0.6465], ["Se", "2i", 0.0241, 0.306, 0.7915], ["Se", "2i", 0.0596, 0.4459, 0.3689], ["Se", "2i", 0.098, 0.6306, 0.9469], ["Se", "2i", 0.2277, 0.8086, 0.7103], ["Se", "2i", 0.2669, 0.1867, 0.2876], ["Se", "2i", 0.3109, 0.0521, 0.8715], ["Se", "2i", 0.3503, 0.8682, 0.4486], ["Se", "2i", 0.4382, 0.5566, 0.6272], ["Se", "2i", 0.4806, 0.6962, 0.2111], ["S", "2i", 0.1478, 0.1194, 0.5452], ["S", "2i", 0.1834, 0.9383, 0.1169], ["S", "2i", 0.3996, 0.382, 0.0477]], "relaxed_in": "r²SCAN+rVV10", "starting_structure": "an ordered model of a disordered alloy, made by putting other elements into a structure from the Materials Project or the Crystallography Open Database and relaxing it with the learned potential PET-OMat"}, "values": {"binding_energy_from_the_valence_band_top_eV": 160.81, "binding_energy_shift_eV": 0.0, "initial_state_part_eV": 0.03, "screening_part_eV": -0.03, "binding_energy_from_the_valence_band_top_by_site_eV": {"S1": 160.76, "S2": 160.89, "S3": 160.78}, "binding_energy_shift_by_site_eV": {"S1": -0.05, "S2": 0.08, "S3": -0.03}, "initial_state_part_by_site_eV": {"S1": 0.0, "S2": 0.08, "S3": 0.0}, "screening_part_by_site_eV": {"S1": -0.05, "S2": 0.0, "S3": -0.04}, "counted_from": "the valence band's top", "reference_counted_from": "the Fermi level"}, "ground_state": {"method": "r²SCAN+rVV10", "program": "our DFT code", "energy_above_hull_meV_per_atom": 3, "magnetic_order": "none"}, "run_times": {"this_property": ["Our DFT code, r²SCAN DFPT permittivity and Born charges with their ground state (40 atoms, 20 k-points, further k-points of its own for the field's response): 22 min on 16 vCPUs (AMD EPYC).", "pydefect, image-charge correction: 1 s on 4 vCPUs (AMD EPYC).", "Its runs, timed or not, include those on its reference."]}}